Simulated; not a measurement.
{"title": "A matched pair for the selective deposition of Ru: RuCpEt(CO)₂, with no inhibitor, on Ru(0001) and on HfO₂", "precursor": "RuCpEt(CO)₂ [dicarbonyl(cyclopentadienyl)(ethyl)ruthenium]", "co-reactant": "H₂ [hydrogen]", "series": ["Selective deposition: each precursor, with no inhibitor, on two surfaces. The first is bare Ru(0001), and the second is amorphous HfO₂ with 6.7 OH per nm²", "Selective deposition: RuCpEt(CO)₂ [dicarbonyl(cyclopentadienyl)(ethyl)ruthenium], with no inhibitor, on two surfaces. The first is bare Ru(0001), and the second is each member in turn"], "method": "Plane-wave PAW DFT, on periodic slabs. Learned potentials quenched any glass and proposed the poses and paths, and r²SCAN+rVV10 refined the lowest, so it gives the structures, bond lengths and charges. The other functionals' energies are single points on those structures, with hybrids only where the slab has a gap. A lower pose or path may exist, and only a few sorts of first reaction were searched.", "known_errors": "Such calculations failed our test of whether they predict a measured selectivity. A kinetic rule, which we fixed beforehand, turned their energies into a call of growth on one surface, on the other, or with no selectivity. It was right for 22 of 50 published cases (44%), where always saying “no selectivity” is right for 25. Of the 25 selective cases it got 6 and had 3 backwards, and it called 9 of the other 25 selective. Where all the functionals agreed it was right for 19 of 38. On 24 further cases it got 11, as does that same guess. This tests the slabs, the energies and that rule together, and says nothing of any one energy's accuracy. The simpler comparisons of rates that are given here weren't tested themselves, and neither they nor the methods' agreement should be read as a forecast of whether or where a film grows. Each surface is one small, ideal patch, which is taken to stay as it is. A rate is that of the most reactive site that was found, however scarce, so a face with few such sites can seem as reactive as one with many. Steps, grain boundaries, dirt, later reactions, the precursor's decomposition in the gas and the growth of nuclei are left out, so a ratio of first steps' rates isn't a film's selectivity. This method's transition states missed our check against measurements: r²SCAN+rVV10 put 18 of 19, mostly of small molecules on silicon and metals, lower against the gas than experiments do, and was off by 0.38 eV on average (76% of their mean size, or 3.7 decades in a rate at 250 °C), and rev-vdW-DF2 by 0.30 eV (59%). A second check judged r²SCAN+rVV10's mean errors by pass marks that we fixed beforehand. Its measurements are mostly of small molecules, and its desorptions mostly of weakly bound ones, near 200 K. The 55 free-energy barriers to desorption from metals were 22% off, mostly too high, which passes, but is no better than guessing one value for all (rev-vdW-DF2 was 30% off, mostly too low, and misses). Without Au and Ag r²SCAN+rVV10's error is 32%, which would miss. The 31 on bare oxides and graphite were 18% off, which passes (rev-vdW-DF2 was 29% off, and misses). The 20 prefactors of desorption were 1.5 decades off, mostly too high, which only just passes, but is no better than guessing one value for all. The 16 free-energy barriers to a first reaction on metals were 26% off, mostly too low, which misses (rev-vdW-DF2 was 26% off, mostly too low, and misses). The 14 free-energy barriers to a layer's decomposition on metals were 51% off, mostly too high, which misses, and is no better than guessing one value for all (rev-vdW-DF2 was 50% off, and misses). The worst was four times too high, in a perfect layer that left its fragments no free site, and 3 more layers gave no value. The 10 chances that a precursor reacts at a collision were 4.2 decades off, too high in 8, which misses, and is no better than guessing one value for all (rev-vdW-DF2 was 4.0 decades off, too high in 8, and misses). About half of those references are our estimates from the dose that saturates a face, whereas the calculation is for its best site. The 12 chances that H₂ or CH₄ reacts at a collision with a metal were 1.6 decades off, too high in 12, which passes (rev-vdW-DF2 was 1.0 decades off, too high in 10, and passes). The 43 full layers' densities were 27% off, which misses. On metals the outcome was right for 42 of 43 molecules that react on heating, and 18 of 27 that leave whole, which misses. Another 5 of its slowest cases hadn't ended. No rate was checked for a precursor of Mo, Ru or Hf, on a native oxide, or for any precursor on a layer.", "definitions": "Energies are electronic ones, in eV, with no zero-point term. A binding energy, a top and a reaction energy count from the surface and the molecule apart, and are negative where they lie lower. A reaction's top is its highest saddle, or what stands in for one, and its products may lie higher still. Its barrier is that top above the whole molecule's bound state, as it's given. No barrier was searched between that state and the gas or a path's start, so the desorption barrier is taken as the binding's size. A reaction's values are those of the site where its path was followed, and its product may lie lower at another. A table of the fastest reaction's rates takes each method's own fastest at each temperature. A star marks what is bound to the surface, and ·H a molecule or ligand that has taken up a hydrogen.", "rates": {"about": "Rates are by transition-state theory, from each named method's energies on r²SCAN+rVV10's structures, with a value for each temperature. The spread is the range of the methods' logarithms. rev-vdW-DF2 and optB88-vdW are close kin, so their agreement shows little. Gases are ideal, with their translation, rigid rotation, symmetry number and spin. Calculated vibrations are r²SCAN+rVV10's harmonic ones, of the whole molecule and of the surface's light atoms that it engages. A small imaginary one counts as real, and any under 50 cm⁻¹ is raised to that. Estimated vibrations come from a rule of ours, which turns a gas's rigid motions into soft vibrations and is fitted to calculated ones, so their prefactors are only typical ones. On 919 calculated states, most of them outside that fit, it misses the free energy's thermal part by 12% on average (about 13-fold in a rate at 280 °C), and by far more with bulky ligands, so it's shifted to match a like calculated state where there is one. Every site is taken to cover 0.2 nm², to match the calculated one, to ignore its neighbours and to trap each molecule that strikes it while it's empty. Desorption follows from that by detailed balance. “At once” marks a constant over kT/h, about 10¹³ s⁻¹, where this theory fails and no spread is given. A reaction's rate is how fast an unreacted site is converted for good, if that were its only reaction. A product can fall back until its by-product leaves, or until a further step uses it up, which is assumed to take a second. Only the time that a site spends unreacted is counted, so a rate can exceed that step's. An H atom that splits off an arriving molecule on a metal is assumed not to return. The rate includes the wait for a molecule, so it can't exceed the collisions, and methods that all reach that limit may still differ on the barrier. Tunnelling, other conformers and a weakly bound molecule's free gliding are left out, so the spread isn't the whole error. These are single steps on an ideal face, and not rates of growth.", "celsius": [150, 250, 350], "pressures_Pa": {"precursor": 10, "co-reactant": 100}}, "surfaces": {"Ru(0001)": {"is": "bare Ru(0001)", "work_function_eV": {"r²SCAN+rVV10": 5.15}}, "HfO₂": {"is": "amorphous HfO₂ with 6.7 OH per nm²", "note": "This is one patch of 1.2 nm² of one glass, whose sites differ from each other and from other patches'.", "slab's_band_edges_from_the_vacuum_eV": {"r²SCAN+rVV10": {"highest_filled": -5.69, "lowest_empty": -1.4}, "HSE06-D3(BJ)": {"highest_filled": -6.39, "lowest_empty": -1.07}}}}, "precursor_on_the_clean_surfaces": {"Ru(0001)": {"cell": "1.01 nm², 64 atoms before the gas, 3×3 k-points and 540 eV", "whole_molecule": {"held_by": "5 bonds between its C and the face's Ru, 2 bonds between its O and the face's Ru and 3 bonds between its Ru and the face's Ru", "shortest_distances_Å": {"its C to the face's Ru": 2.04, "its O to the face's Ru": 2.13, "its Ru to the face's Ru": 2.79}, "its_most_stretched_bond": "C–O, by 9%", "bader_charge_of_the_bound_molecule_e": -0.93, "binding_energy_eV": {"r²SCAN+rVV10": -3.23, "rev-vdW-DF2": -2.72, "optB88-vdW": -2.55, "spread": "0.68 eV (21%)"}, "vibrations": "calculated", "desorption": {"log10_prefactor_per_second_at_250_C": 19.8, "log10_rate_constant_per_second": {"r²SCAN+rVV10": [-18.4, -11.1, -6.1], "rev-vdW-DF2": [-12.3, -6.1, -2.0], "optB88-vdW": [-10.3, -4.5, -0.6], "spread": [8.1, 6.6, 5.5]}}}, "fastest_reaction_by_r²SCAN+rVV10_at_250_C": {"equation": "RuCpEt(CO)₂ → C₉H₉O₂Ru* + H*, by C–H scission", "doubts": ["Some of these results are doubtful; see the notes after them."], "sort": "scission of one of its C–H bonds", "lengths_at_its_top_Å": {"C–H, parting": 1.43}, "bader_charge_of_the_gas's_atoms_at_its_end_e": -1.42, "barrier_eV": {"r²SCAN+rVV10": 0.19, "rev-vdW-DF2": 0.19, "optB88-vdW": 0.32, "spread": "0.13 eV (68%)"}, "reaction_energy_eV": {"r²SCAN+rVV10": -3.64, "rev-vdW-DF2": -3.07, "optB88-vdW": -2.77, "spread": "0.87 eV (24%)"}, "vibrations": "calculated and estimated", "log10_prefactor_per_second_at_250_C": 12.9, "notes_on_the_results": {"doubts": ["Another proposed path, which might be lower, came to nothing in DFT."]}}, "log10_rate_of_the_fastest_reaction_per_site_per_second": {"r²SCAN+rVV10": [4.2, 4.2, 4.1], "rev-vdW-DF2": [4.2, 4.2, 4.1], "optB88-vdW": [4.2, 4.2, 4.1], "spread": [0.0, 0.0, 0.0]}, "other_reactions": [{"equation": "RuCpEt(CO)₂ → Ru(C₅H₅)Et(CO)* + CO*", "doubts": ["Some of these results are doubtful; see the notes after them."], "r²SCAN+rVV10": {"reaction_energy_eV": -3.89}, "notes_on_the_results": {"doubts": ["Its reaction energy is that of a lower form of the product, to which no way was calculated."]}}]}, "HfO₂": {"cell": "1.19 nm², 105 atoms before the gas, 1×1 k-points and 540 eV", "doubts": ["Some of these results are doubtful; see the notes after them."], "whole_molecule": {"held_by": "1 hydrogen bond between its O and the face's H", "shortest_distances_Å": {"its O to the face's H": 2.13}, "bader_charge_of_the_bound_molecule_e": -0.02, "binding_energy_eV": {"r²SCAN+rVV10": -1.05, "rev-vdW-DF2": -0.86, "optB88-vdW": -1.15, "HSE06-D3(BJ)": -1.26, "ωB97M-V": -1.1, "spread": "0.40 eV (38%)"}, "vibrations": "calculated", "desorption": {"log10_prefactor_per_second_at_250_C": 18.3, "log10_rate_constant_per_second": {"r²SCAN+rVV10": [7.0, 9.2, 10.6], "rev-vdW-DF2": [9.4, 11.1, 12.2], "optB88-vdW": [5.8, 8.2, 9.8], "HSE06-D3(BJ)": [4.5, 7.2, 8.9], "ωB97M-V": [6.4, 8.7, 10.2], "spread": [4.9, 3.9, 3.3]}}}, "fastest_reaction_by_r²SCAN+rVV10_at_250_C": {"equation": "O–H* + RuCpEt(CO)₂ → O–RuEt(CO)₂* + CpH", "doubts": ["Some of these results are doubtful; see the notes after them."], "sort": "exchange of its C₅H₅ with the face's O–H", "lengths_at_its_top_Å": {"O–H, parting": 1.25, "H–C, forming": 1.39, "Ru–O, forming": 2.2}, "barrier_eV": {"r²SCAN+rVV10": 1.38, "rev-vdW-DF2": 1.4, "optB88-vdW": 1.4, "HSE06-D3(BJ)": 1.66, "ωB97M-V": 1.77, "spread": "0.39 eV (28%)"}, "reaction_energy_with_the_by_product_in_the_gas_eV": {"r²SCAN+rVV10": 0.29, "rev-vdW-DF2": 0.4, "optB88-vdW": 0.22, "HSE06-D3(BJ)": 0.38, "ωB97M-V": 0.52, "spread": "0.30 eV (103%)"}, "the_same_with_the_product_settled_to_a_lower_form_which_the_rates_do_not_use_eV": {"r²SCAN+rVV10": 0.12, "rev-vdW-DF2": 0.23, "optB88-vdW": -0.03, "HSE06-D3(BJ)": 0.12, "ωB97M-V": 0.27, "spread": "0.30 eV (250%)"}, "desorption_barrier_of_the_by_product_eV": {"r²SCAN+rVV10": 0.65, "rev-vdW-DF2": 0.5, "optB88-vdW": 0.69, "HSE06-D3(BJ)": 0.72, "ωB97M-V": 0.83, "spread": "0.33 eV (51%)"}, "vibrations": "calculated", "log10_prefactor_per_second_at_250_C": 12.4, "notes_on_the_results": {"doubts": ["A stretch of its way has no located saddle, and a higher one may lie there."]}}, "log10_rate_of_the_fastest_reaction_per_site_per_second": {"r²SCAN+rVV10": [-5.2, -4.6, -4.2], "rev-vdW-DF2": [-7.9, -6.8, -6.0], "optB88-vdW": [-4.3, -3.9, -3.6], "HSE06-D3(BJ)": [-6.2, -5.3, -4.7], "ωB97M-V": [-9.4, -8.0, -7.0], "spread": [5.1, 4.1, 3.4]}, "other_reactions": [{"equation": "O–H* + RuCpEt(CO)₂ → O–Ru(C₅H₅)(CO)₂* + C₂H₆", "r²SCAN+rVV10": {"reaction_energy_with_the_by_product_in_the_gas_eV": -0.76}}, {"equation": "RuCpEt(CO)₂ → Ru(C₅H₅)(CO)₂* + Et*", "doubts": ["Some of these results are doubtful; see the notes after them."], "r²SCAN+rVV10": {"reaction_energy_eV": 0.3}, "notes_on_the_results": {"doubts": ["At 250 °C its product mostly falls back.", "Its saddle is very loose, or another motion's.", "A path with a saddle 0.48 eV lower was passed over, for its poorer product or its other stages."]}}], "notes_on_the_results": {"doubts": ["D3's coefficients for Ru switch near these structures, by a step of about 0.10 eV for each such atom, so HSE06-D3(BJ)'s values are less sure."]}}}, "co_reactant_on_the_clean_surface": {"Ru(0001)": {"cell": "1.01 nm², 64 atoms before the gas, 3×3 k-points and 510 eV", "doubts": ["Some of these results are doubtful; see the notes after them."], "whole_molecule": {"held_by": "2 bonds between its H and the face's Ru", "shortest_distances_Å": {"its H to the face's Ru": 1.7}, "its_most_stretched_bond": "H–H, by 28%", "bader_charge_of_the_bound_molecule_e": -0.07, "binding_energy_eV": {"r²SCAN+rVV10": -0.68, "rev-vdW-DF2": -0.51, "optB88-vdW": -0.43, "spread": "0.25 eV (37%)"}, "vibrations": "calculated", "desorption": {"log10_prefactor_per_second_at_250_C": 14.7, "log10_rate_constant_per_second": {"r²SCAN+rVV10": [7.1, 8.5, 9.5], "rev-vdW-DF2": [9.1, 10.2, 10.9], "optB88-vdW": [10.1, 11.0, 11.6], "spread": [3.0, 2.5, 2.1]}}}, "fastest_reaction_by_r²SCAN+rVV10_at_250_C": {"equation": "H₂ → H* + H*", "doubts": ["Some of these results are doubtful; see the notes after them."], "sort": "scission of its H–H bond", "lengths_at_its_top_Å": {"H–H, parting": 1.17}, "bader_charge_of_the_gas's_atoms_at_its_end_e": -0.56, "barrier_eV": {"r²SCAN+rVV10": 0.02, "rev-vdW-DF2": 0.03, "optB88-vdW": 0.04, "spread": "0.02 eV"}, "top_eV": {"r²SCAN+rVV10": -0.66, "rev-vdW-DF2": -0.48, "optB88-vdW": -0.38, "spread": "0.28 eV (42%)"}, "reaction_energy_eV": {"r²SCAN+rVV10": -1.38, "rev-vdW-DF2": -1.17, "optB88-vdW": -1.04, "spread": "0.34 eV (25%)"}, "vibrations": "calculated", "notes_on_the_results": {"doubts": ["By r²SCAN+rVV10 at 250 °C its H could return within a second, so its rate holds only if that H is carried off."]}}, "log10_rate_of_the_fastest_reaction_per_site_per_second": {"r²SCAN+rVV10": [6.3, 6.2, 6.2], "rev-vdW-DF2": [6.3, 6.2, 6.2], "optB88-vdW": [6.3, 6.2, 6.2], "spread": [0.0, 0.0, 0.0]}, "notes_on_the_results": {"doubts": ["The bound molecule has a bond far longer than in the gas (H–H, by 28%), so it's only loosely called whole."]}}}, "co_reactant_on_what_the_precursor_leaves_at_250_C": {"HfO₂": {"the_fragment": "It's the product of O–H* + RuCpEt(CO)₂ → O–RuEt(CO)₂* + CpH. The fragment is taken as given. By r²SCAN+rVV10 at 250 °C and 10 Pa it forms at 10^-4.6 s⁻¹ for each site. That first reaction has doubts of its own.", "cell": "1.19 nm², 116 atoms before the gas, 1×1 k-points and 540 eV", "doubts": ["Some of these results are doubtful; see the notes after them."], "whole_molecule": "No adsorbed state in which it stays whole is given.", "fastest_reaction_by_r²SCAN+rVV10_at_250_C": {"equation": "RuEt(CO)₂* + H₂ → RuH(CO)₂* + C₂H₆", "sort": "transfer of its hydrogen to the fragment's Et", "lengths_at_its_top_Å": {"H–H, parting": 1.11, "Ru–C, parting": 2.24, "H–C, forming": 1.72, "Ru–H, forming": 1.64}, "top_eV": {"r²SCAN+rVV10": 0.42, "rev-vdW-DF2": 0.5, "optB88-vdW": 0.58, "HSE06-D3(BJ)": 0.33, "ωB97M-V": 0.35, "spread": "0.25 eV (60%)"}, "reaction_energy_with_the_by_product_in_the_gas_eV": {"r²SCAN+rVV10": -0.74, "rev-vdW-DF2": -0.62, "optB88-vdW": -0.54, "HSE06-D3(BJ)": -0.8, "ωB97M-V": -0.83, "spread": "0.29 eV (39%)"}, "desorption_barrier_of_the_by_product_eV": "The products lie under 0.1 eV higher apart than where the path ended, which may be a strained state.", "vibrations": "calculated"}, "log10_rate_of_the_fastest_reaction_per_site_per_second": {"r²SCAN+rVV10": [-1.7, -0.6, 0.1], "rev-vdW-DF2": [-2.6, -1.3, -0.5], "optB88-vdW": [-3.5, -2.1, -1.1], "HSE06-D3(BJ)": [-0.6, 0.3, 0.9], "ωB97M-V": [-0.8, 0.1, 0.7], "spread": [2.9, 2.4, 2.0]}, "notes_on_the_results": {"doubts": ["No bound state of the whole molecule was found.", "D3's coefficients for Ru switch near these structures, by a step of about 0.09 eV for each such atom, so HSE06-D3(BJ)'s values are less sure."]}}}, "comparison": {"about": "These are calculated steps on ideal slabs, and no forecast of whether or where a film grows, even where the methods agree. A rule that we built on such steps called 22 of 50 published cases of selective deposition rightly (44%), where always saying “no selectivity” gets 25. What follows comes from the same states as the rates above. The precursor's uptake is how often an empty site gains it for at least a second. Where the bound molecule stays that long, every collision is assumed to count, less any that a calculated saddle before that state turns back. Otherwise it's the collisions times the chance of its likeliest reaction that leaves its central atom there. It has a range where a product can fall back or carry that atom off, or where the whole molecule, if it ignored its neighbours, would fill most sites but leaves within a second, as the further step that uses that state up takes a second or no time. Where r²SCAN+rVV10 has a by-product leave within that second, its calculated exit is the further step, and gives no range.", "log10_of_the_precursor's_uptake_on_Ru(0001)_over_that_on_HfO₂": {"r²SCAN+rVV10": [9.5, 8.8, 8.3], "rev-vdW-DF2": [12.1, 10.9, 10.1], "optB88-vdW": [8.5, 8.0, 7.7], "spread": [3.6, 2.9, 2.4]}, "at_250_C": "By r²SCAN+rVV10, on Ru(0001) the precursor binds by 3.2 eV and stays, and is assumed to be taken up at every collision, which is an upper limit, as any barrier on its way in is left out. On HfO₂ the precursor is taken up by reacting (O–H* + RuCpEt(CO)₂ → O–RuEt(CO)₂* + CpH), at about 10^-5 s⁻¹. On HfO₂ part of that reaction's way has no calculated top, so the rate may be too high. Its calculated uptake is at least tenfold faster on Ru(0001) by all 3 methods."}}